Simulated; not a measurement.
{"formula": "Y5Pd4Pt", "space_group": "P4/mmm", "property": "optical response and colour of a metal", "method": {"name": "r²SCAN", "program": "dft", "known_error": "In our tests on 21 metals, its reflectance near 633 nm missed the measured one by 4 percentage points in the median, but by 19 to 28 in copper, TiN and AuAl₂, and in an earlier test by 38 in VN."}, "notes": ["The spectrum is that of independent particles, without local fields or spin–orbit coupling. The free electrons' damping isn't calculated, but taken as 0.1 eV. The transitions between bands are smeared by 0.1 eV, and their lifetimes, which would smooth peaks and dips, are left out.", "A reflectance is a flat surface's at normal incidence, and the colour is that of its mirror reflection in daylight. They and ε are means over polarisations. The film is free-standing and has that mean ε, and the sunlight is AM1.5G. The sphere is far smaller than the wavelength, and a value for a range is a mean over photon energy.", "The lowest plasmon is taken as the first energy at which ε₁ rises through zero with an ε₂ under 2, or under 5 if that zero is sharp. The strongest peak of energy loss can lie far higher. Over 8 eV ε₁ often grazes zero, so the plasmon can be many eV wide, and another zero could have counted. Its energy hasn't been tested against measurement."], "values": {"unscreened_plasma_energy_of_free_electrons_eV": 6.2, "least_unscreened_plasma_energy_over_polarisations_eV": 5.95, "polarisation_of_plasmon_and_onset": "none, as they are those of the mean ε", "lowest_plasmon_eV": 11.11, "interband_onset_eV": null, "reflectance_percent": {"450 nm": 34, "550 nm": 47, "633 nm": 59, "650 nm": 60}, "permittivity_at_633_nm": {"ε1": -6.3, "ε2": 9.3}, "interband_ε2": {"0.5 eV": 6.4, "0.75 eV": 3.2, "1 eV": 3.6, "1.25 eV": 8.1, "1.5 eV": 12, "2 eV": 8.1, "3 eV": 5.2, "5 eV": 12}, "plasmonic_quality_−ε1/ε2_at_633_nm": 0.68, "colour_CIELAB": {"L*": 75, "a*": 4, "b*": 16, "C*": 17}, "sunlight_absorbed_by_an_opaque_piece_percent": 39, "daylight_through_a_10_nm_film_percent": 48, "width_of_hyperbolic_range_eV": 0.0, "absorption_of_a_small_sphere_in_water_um2_per_um3": {"400 to 700 nm": 33, "700 to 1350 nm": 8.3}, "mean_interband_ε2_from_800_to_2500_nm": 6.2}, "structure": {"cell": {"a": 3.491, "c": 17.508}, "sites": [["Y", "1a", 0, 0, 0], ["Y", "2g", 0, 0, 0.2005], ["Y", "2g", 0, 0, 0.4018], ["Pd", "2h", 0.5, 0.5, 0.1001], ["Pd", "2h", 0.5, 0.5, 0.3001], ["Pt", "1d", 0.5, 0.5, 0.5]], "relaxed_in": "r²SCAN", "starting_structure": "a calculated one from the Alexandria database"}, "ground_state": {"method": "r²SCAN", "program": "dft", "energy_above_hull_meV_per_atom": 44, "magnetic_order": "none"}, "notes_on_the_results": {"notes": ["The free electrons' plasma energy is 6.20 eV (6.3 across c and 5.9 along c). The mean ε₁ first rises through zero at 2.79 eV, but with an ε₂ of 5.9 that is too damped to count as a plasmon. The lowest zero that is sharp, or has little loss, is the plasmon at 11.11 eV.", "Up to 8 eV, the mean ε₂ of the transitions between bands has local peaks of 12 at 1.6 eV and 12 at 4.8 eV. It is already over 1 at 0.3 eV, the lowest energy that is looked at, so no onset is given. A clear window, in which it stays under 1 just above the plasmon, is looked for only where the plasmon lies under 5 eV.", "Between 0.5 and 5 eV, a small sphere of it in water absorbs with its most prominent peak at 3.02 eV, where its cross-section for each volume is 39 μm² per μm³ and ε is 0.36 + 5.1i. The sphere's plasmon needs ε₁ near −3.5 and a small ε₂."]}, "run_times": {"this_property": ["r²SCAN single point with independent-particle optics (10 atoms, 324 k-points, 162-point k-mesh for the optics, 188 bands, k·p interpolation between the k-points): 3.0 min on 4 vCPUs (Intel Xeon)."]}}